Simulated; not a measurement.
{"formula": "Pd2CuSn", "space_group": "Pmmn", "property": "relaxed structure and formation energy", "method": {"name": "r²SCAN", "program": "dft", "known_error": "On alloys and other crystals with few anions or none in our tests, it missed measured formation enthalpies by 0.05 eV per atom and volumes by 1.5% on average. Its competing phases and elements may have used any of our builds. Put on one zero, their energies agreed within 0.13 meV per atom in nine of ten, but about one magnetic run in fifty ended in another state."}, "notes": ["DFT took every step of the relaxation. No distortion of lower symmetry was looked for, except any that an order of spins or orbitals brings, so the crystal may be unstable against one.", "The values with spin–orbit coupling rest on a further run, with no atom moved. All the others leave it out.", "The hull is built from a list of measured and predicted phases of these elements, in the same method. Most of those were relaxed by a learned potential and then loosely by DFT, which in a few left the potential's cell as it was.", "In our tests the cohesive energies of 22 transition metals missed by 0.4 eV per atom on average, and a compound carries its elements' errors in proportion.", "The states at the Fermi level are averaged over about 0.1 eV.", "The formation energy is relative to fcc Pd (ferromagnetic in r²SCAN, unlike the real metal; the moments lower that metal by about 10 meV per Pd atom), fcc Cu and grey Sn.", "r²SCAN puts grey tin, the reference for Sn, about 0.1 eV per atom too far below white tin, the metal (against the real difference in Mehl et al., arXiv:2010.07168). So a metal's formation energy can be about 0.1 eV too high for each Sn atom, as our fit to measured intermetallics also finds, with a wide scatter. That changes its energy above the hull only where elemental Sn is a competing phase."], "caution": "Some of these results are doubtful; see the notes after them.", "values": {"formation_energy_eV_per_atom": -0.386, "energy_above_hull_meV_per_atom": 10, "cohesive_energy_eV_per_atom": 4.22, "band_gap_eV": 0.0, "states_at_fermi_level_per_eV_per_atom": 0.39, "unenhanced_sommerfeld_coefficient_mJ_per_K2_per_mol_of_atoms": 0.93, "density_g_per_cm3": 10.69, "volume_Å3_per_atom": 15.35, "magnetic_order": "none", "formation_energy_with_spin_orbit_eV_per_atom": -0.381, "band_gap_with_spin_orbit_eV": 0.0, "states_at_fermi_level_with_spin_orbit_per_eV_per_atom": 0.39, "dimensions_of_bonding": 3, "is_polar": false, "nearest_neighbours_Å": {"Pd–Cu": 2.72, "Pd–Sn": 2.73}, "neighbours": {"Pd": "4 Cu (1 at 2.72, 2 at 2.73 and 1 at 2.76 Å), 4 Sn (3 at 2.73 and 1 at 2.75 Å) and 4 Pd (1 at 2.87, 1 at 2.88 and 2 at 2.98 Å) [anticuboctahedron]", "Cu": "8 Pd (2 at 2.72, 4 at 2.73 and 2 at 2.76 Å) and 4 Sn (2 at 2.88 and 2 at 2.99 Å) [anticuboctahedron]", "Sn": "8 Pd (6 at 2.73 and 2 at 2.75 Å) and 4 Cu (2 at 2.88 and 2 at 2.99 Å) [anticuboctahedron]"}, "lowest_mixture_of_other_formulas": [{"formula": "Pd2Sn", "space_group": "Pnma", "share_of_atoms": 0.75, "formation_energy_eV_per_atom": -0.528, "structure_is_from": "the Materials Project"}, {"formula": "Cu", "share_of_atoms": 0.25}], "energy_above_that_mixture_meV_per_atom": 10}, "measured": ["Measured on Pd2SnCu (cabriite): density 10.7 g/cm³.", "Measured on Pd2SnCu (cabriite, Pmmm): density 11.1 g/cm³."], "structure": {"origin_choice": 2, "cell": {"a": 4.576, "b": 5.754, "c": 4.663}, "sites": [["Pd", "4e", 0.25, 0.0003, 0.2055], ["Cu", "2a", 0.25, 0.25, 0.7099], ["Sn", "2b", 0.25, 0.75, 0.7037]], "relaxed_in": "r²SCAN", "before_relaxation": {"source": "a calculated one from the Alexandria database", "space_group": "Pmmn", "origin_choice": 2, "cell": {"a": 4.595, "b": 5.958, "c": 4.639}, "sites": [["Pd", "4e", 0.25, 0.0002, 0.2177], ["Cu", "2a", 0.25, 0.25, 0.7211], ["Sn", "2b", 0.25, 0.75, 0.7169]]}}, "notes_on_the_results": {"notes": ["Started from a learned potential's guess instead, DFT relaxes the crystal into another form, which isn't clearly lower.", "Another structure of this formula, one from the Materials Project in space group Fm-3m, lies 1 meV per atom above the crystal, which counts as a tie, and has nearly the same volume.", "No lower state came from starting with parallel spins."]}, "run_times": {"relaxation_and_ground_state": ["The learned potential PET-MAD, first guess at the structure, which DFT may not use (8 atoms): 27 s on 4 vCPUs (AMD EPYC).", "r²SCAN single point, 10 runs (8 atoms): from 7 s (256 k-points, light settings) to 26 s (756 k-points) on 4 vCPUs (Intel Xeon), summing to 2.8 min.", "r²SCAN relaxation, 3 runs (8 atoms): from 5 s (300 k-points, 5 steps) to 30 s (294 k-points, 13 steps) on 16 vCPUs, summing to 51 s.", "r²SCAN relaxation (8 atoms, 120 k-points, 7 steps): 19 s on 4 vCPUs (Intel Xeon).", "r²SCAN single point with band energies (8 atoms, 360 k-points, bands at 280 k-points): 6 s on 16 vCPUs (AMD EPYC).", "r²SCAN single point with density of states (8 atoms, 245 k-points, 1,960-point k-mesh for the density of states): 22 s on 16 vCPUs (AMD EPYC).", "r²SCAN+SOC single point with density of states (8 atoms, 245 k-points, 1,960-point k-mesh for the density of states): 25 s on 16 vCPUs (AMD EPYC).", "Together these used 42 vCPU-minutes."]}}